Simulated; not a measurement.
{"formula": "Cu2NiPS4", "space_group": "I-4", "property": "relaxed structure and formation energy", "method": {"name": "r²SCAN", "program": "dft", "known_error": "On compounds other than oxides and halides in our tests, it missed measured formation enthalpies by 0.06 eV per atom and volumes by 1.6% on average. Its competing phases and elements may have used any of our builds. Put on one zero, their energies agreed within 0.13 meV per atom in nine of ten, but about one magnetic run in fifty ended in another state."}, "notes": ["A learned potential took the relaxation's first steps, and DFT finished it. No distortion of lower symmetry was looked for, except any that an order of spins or orbitals brings, so the crystal may be unstable against one.", "The hull is built from a list of measured and predicted phases of these elements, in the same method. Most of those were relaxed by a learned potential and then loosely by DFT, which in a few left the potential's cell as it was.", "In our tests the cohesive energies of 22 transition metals missed by 0.4 eV per atom on average, and a compound carries its elements' errors in proportion.", "A label such as Cu1 counts that element's sites, in the structure's order.", "Our list of phases has no other structure of this formula, so none was compared.", "Its gap is called direct or indirect in the zone of the magnetic cell, which is twice as large as the crystal's primitive cell and folds its bands.", "r²SCAN can choose the wrong magnetic order, or give one to a crystal that really has none."], "caution": "Some of these results are doubtful; see the notes after them.", "structure": {"cell": {"a": 5.133, "c": 10.296}, "sites": [["Cu", "2a", 0, 0, 0], ["Cu", "2c", 0, 0.5, 0.25], ["Ni", "2b", 0, 0, 0.5], ["P", "2d", 0, 0.5, 0.75], ["S", "8g", 0.2298, 0.2611, 0.629]], "relaxed_in": "r²SCAN", "before_relaxation": {"source": "a calculated one from the Alexandria database", "space_group": "I-4", "cell": {"a": 5.164, "c": 10.301}, "sites": [["Cu", "2a", 0, 0, 0], ["Cu", "2c", 0, 0.5, 0.25], ["Ni", "2b", 0, 0, 0.5], ["P", "2d", 0, 0.5, 0.75], ["S", "8g", 0.2288, 0.2576, 0.6268]]}}, "values": {"formation_energy_eV_per_atom": -0.322, "energy_above_hull_meV_per_atom": 82, "cohesive_energy_eV_per_atom": 3.78, "band_gap_eV": 0.21, "gap_is_direct": false, "least_direct_gap_eV": 0.46, "density_g_per_cm3": 4.22, "volume_Å3_per_atom": 16.95, "magnetic_order": "antiferromagnetic", "kind_of_order_is_decided_in_this_method": true, "net_moment_μB_per_formula_unit": 0.0, "dimensions_of_bonding": 3, "is_polar": false, "nearest_neighbours_Å": {"P–S": 2.11, "Ni–S": 2.22, "Cu–S": 2.28}, "neighbours": {"Cu1": "4 S at 2.28 Å [CuS₄ tetrahedron]", "Cu2": "4 S at 2.30 Å [CuS₄ tetrahedron, angles 107 to 114°]", "Ni": "4 S at 2.22 Å [NiS₄ tetrahedron]", "P": "4 S at 2.11 Å", "S": "1 P at 2.11 Å, 1 Ni at 2.22 Å and 2 Cu at 2.28 and 2.30 Å"}, "shortest_distances_of_other_pairs_Å": {"Cu–Ni": 3.63, "Cu–Cu": 3.63}, "lowest_mixture_of_other_formulas": [{"formula": "Cu3PS4", "space_group": "Pmn2_1", "share_of_atoms": 0.667, "formation_energy_eV_per_atom": -0.372, "structure_is_from": "the Materials Project"}, {"formula": "Ni3S4", "space_group": "Fd-3m", "share_of_atoms": 0.194, "formation_energy_eV_per_atom": -0.484, "structure_is_from": "the Materials Project"}, {"formula": "NiPS", "space_group": "Pbcn", "share_of_atoms": 0.104, "formation_energy_eV_per_atom": -0.455, "structure_is_by_analogy": true}, {"formula": "NiPS3", "space_group": "C2/m", "share_of_atoms": 0.035, "formation_energy_eV_per_atom": -0.42, "structure_is_from": "the Materials Project"}], "energy_above_that_mixture_meV_per_atom": 82}, "notes_on_the_results": {"notes": ["Through its 4 S, each Cu shares corners with 4 Cu (Cu–S–Cu 105°), 4 Ni and 4 P. Through its 4 S, Ni shares corners with 8 Cu and 4 P. Through its 4 S, P shares corners with 8 Cu and 4 Ni.", "The formation energy is relative to fcc Cu, ferromagnetic fcc Ni, black P (measured enthalpies usually start from red P or else from white P, which lies higher) and orthorhombic S₈.", "The NiPS in the mixture lies 32 meV per atom below a measured form, which is in space group P2_13 (COD 9012257).", "In its magnetic order, a distortion strains the crystal by up to 2.8% and shifts atoms by up to 0.04 Å, which is averaged out in the structure that is given. Before that averaging, Ni has 4 S (2 at 2.21 and 2 at 2.24 Å).", "Calculated moments can open a gap as narrow as this crystal's in one that is really a metal, as r²SCAN's do in TaSe₂, though a real gap may also be wider."]}, "run_times": {"relaxation_and_ground_state": ["The learned potential PET-OMat, first guess at the structure, which DFT may not use (8 atoms): 8 s on 4 vCPUs (AMD EPYC).", "r²SCAN single point, 7 runs (8 atoms): from 8 s (75 k-points, spin-polarised) to 25 s (128 k-points, spin-polarised, light settings) on 4 vCPUs (AMD EPYC), summing to 2.0 min.", "r²SCAN single point, 10 runs (spin-polarised): from 6 s (8 atoms, 8×8×8 k-mesh, light settings) to 5.9 min (32 atoms, 128 k-points, light settings) on 16 vCPUs (AMD EPYC), summing to 9.8 min.", "r²SCAN relaxation, 5 runs (spin-polarised): from 11 s (8 atoms, 300 k-points, 5 steps) to 95 s (16 atoms, 160 k-points, 12 steps) on 16 vCPUs (AMD EPYC), summing to 4.2 min.", "r²SCAN single point with band energies, 3 runs (16 atoms, 144 k-points, spin-polarised): from 18 s (bands at 15 k-points) to 55 s (bands at 146 k-points) on 16 vCPUs (AMD EPYC), summing to 1.7 min.", "Together these used 4.3 vCPU-hours."]}}